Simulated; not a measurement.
{"formula": "CeCrZrO6", "space_group": "P4_2nm", "property": "relaxed structure and formation energy", "method": {"name": "r²SCAN+U (U = 1 eV on Ce and 1 eV on Cr)", "program": "dft", "known_error": "On oxides and halides of Ce and uranium in our tests, it missed measured formation enthalpies by 0.04 eV per atom on average."}, "notes": ["A learned potential took the relaxation's first steps, and DFT finished it. No distortion of lower symmetry was looked for, except any that an order of spins or orbitals brings, so the crystal may be unstable against one.", "The hull is built from a list of measured and predicted phases of these elements, in the same method. Most of those were relaxed by a learned potential and then loosely by DFT, which in a few left the potential's cell as it was.", "The energies of the metals with a U, and of O₂, F₂ and Cl₂, each have a shift that is fitted to measured formation enthalpies.", "A label such as O1 counts that element's sites, in the structure's order.", "Our list of phases has no other structure of this formula, so none was compared.", "r²SCAN+U can choose the wrong magnetic order, or give one to a crystal that really has none."], "caution": "Some of these results are doubtful; see the notes after them.", "structure": {"cell": {"a": 4.8, "c": 9.802}, "sites": [["Ce", "2a", 0, 0, 0], ["Cr", "2a", 0, 0, 0.3284], ["Zr", "2a", 0, 0, 0.6616], ["O", "4c", 0.1794, 0.1794, 0.4862], ["O", "4c", 0.1962, 0.1962, 0.1839], ["O", "4c", 0.2203, 0.2203, 0.8183]], "relaxed_in": "r²SCAN+U (U = 1 eV on Ce and 1 eV on Cr)", "before_relaxation": {"source": "a calculated one from the Alexandria database", "space_group": "P4_2nm", "cell": {"a": 4.859, "c": 9.892}, "sites": [["Ce", "2a", 0, 0, 0], ["Cr", "2a", 0, 0, 0.3289], ["Zr", "2a", 0, 0, 0.6619], ["O", "4c", 0.1804, 0.1804, 0.4866], ["O", "4c", 0.1955, 0.1955, 0.1825], ["O", "4c", 0.2179, 0.2179, 0.8194]]}}, "values": {"formation_energy_eV_per_atom": -3.03, "energy_above_hull_meV_per_atom": 199, "band_gap_eV": 0.67, "gap_is_direct": false, "least_direct_gap_eV": 0.75, "density_g_per_cm3": 5.58, "volume_Å3_per_atom": 12.54, "magnetic_order": "ferromagnetic", "kind_of_order_is_decided_in_this_method": true, "net_moment_μB_per_formula_unit": 2.0, "dimensions_of_bonding": 3, "is_polar": true, "nearest_neighbours_Å": {"Cr–O": 1.9, "Zr–O": 2.07, "Ce–O": 2.18}, "neighbours": {"Ce": "6 O (2 at 2.18, 2 at 2.24 and 2 at 2.33 Å) [CeO₆ octahedron, angles 73 to 104°]", "Cr": "6 O (2 at 1.90, 2 at 1.94 and 2 at 1.97 Å) [CrO₆ octahedron, angles 76 to 99°]", "Zr": "6 O (2 at 2.07, 2 at 2.11 and 2 at 2.14 Å) [ZrO₆ octahedron, angles 71 to 100°]", "O1": "1 Cr at 1.97 Å, 1 Zr at 2.11 Å and 1 Ce at 2.18 Å", "O2": "1 Cr at 1.94 Å, 1 Zr at 2.07 Å and 1 Ce at 2.24 Å", "O3": "1 Cr at 1.90 Å, 1 Zr at 2.14 Å and 1 Ce at 2.33 Å"}, "shortest_distances_of_other_pairs_Å": {"Ce–Cr": 3.22, "Cr–Zr": 3.27, "Ce–Zr": 3.32}, "lowest_mixture_of_other_formulas": [{"formula": "CeO2", "space_group": "Fm-3m", "share_of_atoms": 0.333, "formation_energy_eV_per_atom": -3.768, "structure_is_from": "the Materials Project"}, {"formula": "CrO2", "space_group": "P4_2/mnm", "share_of_atoms": 0.333, "formation_energy_eV_per_atom": -2.077, "structure_is_from": "the Materials Project"}, {"formula": "ZrO2", "space_group": "P2_1/c", "share_of_atoms": 0.333, "formation_energy_eV_per_atom": -3.841, "structure_is_from": "the Materials Project"}], "energy_above_that_mixture_meV_per_atom": 199}, "notes_on_the_results": {"notes": ["Through its 6 O, Ce shares edges with 1 Cr and 1 Zr, and corners with 4 Cr and 4 Zr. Through its 6 O, Cr shares edges with 1 Ce and 1 Zr, and corners with 4 Ce and 4 Zr. Through its 6 O, Zr shares edges with 1 Ce and 1 Cr, and corners with 4 Ce and 4 Cr.", "The formation energy is relative to Ce's fitted energy, Cr's fitted energy, ω-Zr (not its usual form) and O₂'s fitted energy.", "Occupations of the f and d shells' natural orbitals, out of 1 for each spin, with U = 1 eV on Ce and 1 eV on Cr: Ce, majority 0.14, 0.12, 0.10, 0.04 × 2, 0.03, 0.01 and minority 0.12, 0.11, 0.07, 0.04, 0.03 × 2, 0.00; Cr, majority 0.97 × 2, 0.39 × 2, 0.37 and minority 0.32, 0.31, 0.18, 0.14, 0.12.", "The electrons with a U may settle in several states, and this is the lowest that a search found in this cell.", "The band gap is indirect, from a point near k = (0.23, 0.23, 0.43) to Γ. Both edges of the gap belong to the majority spin. The least direct gap within one spin lies at Γ. Here k is in the reciprocal axes of the conventional cell.", "In our tests on oxides of tetravalent or pentavalent Cr, so narrow a gap in r²SCAN with a U was typically a quarter of HSE06's. So it may be several times too narrow, though the only one that we could set against measurement was too wide."]}, "run_times": {"relaxation_and_ground_state": ["The learned potential PET-OMat, first guess at the structure, which DFT may not use (18 atoms): 12 s on 4 vCPUs (AMD EPYC).", "r²SCAN+U single point, 9 runs (18 atoms): from 30 s (32 k-points, spin-polarised, light settings) to 85 s (75 k-points, spin-polarised) on 4 vCPUs (Intel Xeon), summing to 9.4 min.", "r²SCAN+U single point, 11 runs (spin-polarised): from 29 s (18 atoms, 192 k-points) to 5.6 min (72 atoms, 32 k-points, light settings) on 16 vCPUs (Intel Xeon), summing to 15 min.", "r²SCAN+U search for the lowest filling of the orbitals, 2 runs (18 atoms, 18 k-points, spin-polarised, light settings): 25 s to 1.7 min each on 4 vCPUs (Intel Xeon).", "r²SCAN+U relaxation (18 atoms, 72 k-points, spin-polarised, 9 steps): 4.6 min on 16 vCPUs (Intel Xeon).", "r²SCAN+U single point with band energies, 2 runs (18 atoms, 196 k-points, spin-polarised): 36 s (bands at 36 k-points) and 73 s (bands at 80 k-points) on 16 vCPUs (Intel Xeon).", "Together these used 6.6 vCPU-hours."]}}